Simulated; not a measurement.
{"formula": "CaZr(PO4)2", "space_group": "Pnma", "property": "refractive index and optical absorption", "method": {"name": "r²SCAN by independent particles, moved to HSE06's gap, without excitons, local fields, phonons or spin–orbit coupling", "program": "dft", "known_error": "In our tests on 54 crystals with direct gaps over 1.2 eV, it missed the refractive index measured below the gap by 3% on average, while Abbe numbers were about a quarter too high, and absorption near the edge was often only half the measured."}, "notes": ["The onsets share the error of HSE06's gap. In our tests on 19 crystals other than halides to which it gave over 6 eV, HSE06 missed the measured gap, mostly an edge of absorption, by 0.65 eV on average, and was usually too narrow.", "Coordinates of k are in the reciprocal axes of the conventional cell.", "The remaining notes are on the crystal's structure and ground state.", "The gap in r²SCAN is typically 20 to 30% too narrow, by our tests."], "values": {"refractive_index_at_long_wavelengths": 1.71, "electronic_permittivity": 2.92, "refractive_index_at_589_nm": 1.73, "refractive_index_at_589_nm_by_polarisation": {"along a": 1.75, "along b": 1.7, "along c": 1.73}, "birefringence_at_long_wavelengths": 0.047, "birefringence_at_589_nm": 0.049, "abbe_number": 55, "onset_of_direct_absorption_at_1_per_μm_eV": 6.48, "onset_above_band_gap_eV": 0.17, "onset_of_direct_absorption_at_10_per_μm_eV": 6.53, "direct_absorption_at_589_nm_per_μm": 0, "efficiency_of_an_ideal_solar_cell_0.5_μm_thick_by_direct_absorption_percent": 0.0}, "structure": {"cell": {"a": 6.239, "b": 6.736, "c": 14.58}, "sites": [["Ca", "4c", 0.054, 0.25, 0.1484], ["Zr", "4c", 0.1765, 0.25, 0.6089], ["P", "4c", 0.0435, 0.25, 0.3837], ["P", "4c", 0.1328, 0.25, 0.8528], ["O", "4c", 0.1724, 0.25, 0.7494], ["O", "4c", 0.1835, 0.25, 0.2979], ["O", "4c", 0.1991, 0.25, 0.4667], ["O", "4c", 0.3429, 0.25, 0.9045], ["O", "8d", 0.015, 0.5768, 0.1193], ["O", "8d", 0.1085, 0.5693, 0.6131]], "relaxed_in": "r²SCAN", "starting_structure": "a calculated one from the Materials Project"}, "ground_state": {"method": "r²SCAN", "program": "dft", "energy_above_hull_meV_per_atom": 0, "magnetic_order": "none"}, "notes_on_the_results": {"notes": ["Every transition is moved up by 1.23 eV, which makes the least direct gap 6.37 eV, as in HSE06. The band gap in HSE06 is 6.31 eV, and without phonons nothing is absorbed between the two.", "The transition across r²SCAN's least direct gap, at a point near k = (0.36, 0, 0), is weak: its Kane energy 2|p|²/m is 0.01 eV, as a mean over polarisations (0.00 along a, 0.04 along b and 0.00 along c). That is summed over the 2 transitions within about 0.03 eV of the lowest. The first transition at that point whose mean Kane energy is 1 eV or more lies 0.61 eV higher.", "The polarisations' onsets lie close together: their spread, from where one reaches 1 per μm to where all do, is 0.04 eV.", "Up to 13 eV, the mean ε₂, smoothed by 0.1 eV, has 5 peaks, of which the lowest in energy and the most prominent are 2.6 at 7.2 eV, 2.4 at 8.4 eV, 3.1 at 10.4 eV and 3.2 at 12.6 eV."]}, "run_times": {"this_property": ["HSE06 single point with band energies (48 atoms, 8 k-points, bands at 7 k-points): 43 s on 16 vCPUs (AMD EPYC).", "r²SCAN single point with independent-particle optics (48 atoms, 36 k-points, 18-point k-mesh for the optics, 335 bands, k·p interpolation between the k-points): 62 s on 16 vCPUs (AMD EPYC).", "r²SCAN single point with independent-particle optics (48 atoms, 36 k-points, 1 k-point for the optics, 127 empty bands): 28 s on 16 vCPUs (AMD EPYC).", "Together these used 35 vCPU-minutes."]}}